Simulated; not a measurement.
{"step": "CH2CHCH* → C2H2* + CH2*", "covered_by": "O*, 9 in the cell, or 7.8 a nm²", "face": "NiSi₂(111)", "about": "Part of a network of reactions for the thermal atomic layer deposition of NiSi2 on itself. The slab was cut from the crystal at rev-vdW-DF2's lattice (a = 5.437 Å), and is 10.9 Å thick, with its lowest 50% of atoms held and Si outermost. In rev-vdW-DF2 it had the lowest surface energy of 18 endings of 9 low-index faces that aren't polar, each in its smallest cell, at chemical potentials midway between those of the film's equilibria with its two neighbouring solids. In rev-vdW-DF2's tests of this slab with Cl, CO and an adatom, a finer k-mesh than the energies' moved an energy of adsorption by up to 0.02 eV (2.5%), a wider cell (where the site was the same) by 0.009 eV (1.1%), and more held layers by 0.01 eV (1.2%), where the percentages are of those energies' mean size.", "method": "Plane-wave PAW DFT in our DFT code. rev-vdW-DF2 made the structures and vibrations, from starts that learned potentials proposed, and r²SCAN+rVV10, optB88-vdW and RPBE are single points on those structures. optB88-vdW is close kin to rev-vdW-DF2, so their agreement shows little. RPBE has no dispersion, so it binds large fragments too weakly, to the slab and to each other. A star marks what is adsorbed. Energies are electronic, with no zero-point energy unless they say so. PET-MAD ran with D3 dispersion. The slab is Ni36Si72, with its lowest 54 atoms held, in a cell of 1.15 nm² by 27.5 Å, with a dipole correction. Its k-mesh is 2×2 shifted for structures and 3×3 shifted for energies, which are extrapolated from a Gaussian smearing of 0.2 eV. Each energy had a search for lower electronic states. rev-vdW-DF2's also tested for a magnet, and the other methods have spin only where it found one. In a bond or a structure the slab's atoms are marked (s) and the layer's (l), and z is from the slab's highest atom under the layer alone. Atoms count as bonded within 1.22 times the sum of their covalent radii plus 0.1 Å, and hollows of different stacking aren't told apart. Wavenumbers are with the slab held still, so by the reduced mass the stretch of a bond to one of its atoms is too low, by up to about half where that atom is much the lighter. The layer is held still too, so the stretch of a heavy atom's bond to one of its light atoms can be several times too low. The layer's copies are spectators, and whatever the equation names is added to them. Every structure has that same count, which stay whole on the slab but are arranged anew, and its energy is taken against the layer alone, as its own search arranged it, which needn't be the lowest way. What is added can squeeze the spectators into the rest of a small cell, which can cost more than on a wide face at this coverage. Only a metal atom that is added, bare or in a complex, may bond to spectators, and not if one of its ligands is their like. Any other bond to one counts as another species, and so as another step. Whether such a layer would form, or last at a process's temperature, isn't tested here. Each reactant and product is at its lowest found, in a cell of its own with the whole layer.", "the_layer_alone_in_rev-vdW-DF2": {"copies_by_their_bonds": {"O to 1 Ni and 1 Si": 5, "O to 2 Si": 3, "O to 1 Ni and 2 Si": 1}, "copies_under_a_slab_atom": 1, "it_rebuilds_the_face": "It moves atoms of the slab by up to about 1.8 Å."}, "search": "The learned potential PET-MAD began 18 scans and 40 guesses with the bonds half made, tried tops in 80 further arrangements of the spectators, and refined the lowest.", "known_errors": ["Against 15 barriers of small molecules on Ru, Rh, Ir and NiAl, derived from measurements (three are those of functionals that match molecular beams, one of them RPBE), the mean absolute error was 0.41 eV (46% of the mean size) in rev-vdW-DF2, 0.50 (55%) in r²SCAN+rVV10, 0.35 (39%) in optB88-vdW and 0.16 (18%) in RPBE. On average rev-vdW-DF2 put the 7 from the gas 0.56 eV (77%) too low, the 5 splittings on the surface 0.29 eV (31%) too low and the 3 recombinations 0.28 eV (22%) too high. In rev-vdW-DF2, 29 differences between them of over 0.2 eV (0.87 on average) were 58% off, and 86% had the right sign. So rev-vdW-DF2 missed our pass mark (0.2 eV and 25%, with differences under 50% off and 85% right in sign). RPBE met it. Trends between faces are barely tested. No measured case had a halogen, a precursor or a large ligand, or was on Mo or a silicide.", "That check is of clean faces. Among spectators only two values were checked, water's binding among O on Ru and CO's barrier to burning among O on Rh (with 0.44 of a layer, against the measured 0.5), and the mean absolute error was 0.18 eV (20% of the mean size) in rev-vdW-DF2, 0.33 (37%) in r²SCAN+rVV10, 0.18 (21%) in optB88-vdW and 0.27 (30%) in RPBE. These are too few for a pass.", "A lower arrangement may exist. A fragment that is no step's reactant has seldom had such a start.", "Of 161 random states and tops on covered faces, a search twice as long from another seed found one lower by over 0.1 eV for 29 (18%), by 1.12 eV at most, and only a higher one for 25. It found one for 1 of the 2 that had none.", "In 14 random cases with no spin in the narrower cells, VASP's r²SCAN+rVV10 gave the saddles' heights over their two ends within 0.008 eV of this program's on average (1.0% of their mean size), and 0.04 eV at worst."], "outcome": "Its barrier is unknown, which doesn't show that the step is slow. At the top that was found, a spectator had reacted or been pushed off, or an atom of the slab had left its site. That may mean that the layer leaves it no room or reacts with it, or only that the search failed.", "reaction_energy_eV": {"covered": {"r²SCAN+rVV10": -1.1, "optB88-vdW": -0.71, "RPBE": -0.94, "signs": "agree"}, "clean": {"rev-vdW-DF2": 0.93, "r²SCAN+rVV10": 0.99, "optB88-vdW": 0.99, "RPBE": 1.16}}, "doubts": ["Some of these results are doubtful; see the notes after them."], "notes_on_the_results": {"doubts": ["CH2CHCH*, with the layer, moves an atom of the slab by about 2.31 Å, so it doesn't simply lie on the face as that was cut.", "CH2*, with the layer, moves an atom of the slab by about 1.86 Å, so it doesn't simply lie on the face as that was cut.", "In rev-vdW-DF2 2 of 3 starts of CH2* didn't stay as they were. The lowest of those moved an atom of the surface by 2.4 Å, 0.17 eV above the given state.", "C2H2*, with the layer, moves an atom of the slab by about 2.12 Å, so it doesn't simply lie on the face as that was cut.", "In rev-vdW-DF2 1 of 3 starts of C2H2* didn't stay as they were. The lowest of those moved an atom of the surface by 2.5 Å, 0.31 eV below the given state, which may be short-lived."]}, "run_times": ["a search for a fragment's layers with the learned potential PET-MAD (126 atoms): 10,019 s on 16 vCPUs (AMD EPYC).", "anneals by molecular dynamics, and relaxations with a learned potential, and not DFT (117 atoms): 36 s on one shared H100.", "relaxations with a learned potential, and not DFT (117 atoms): 1 s on one shared H100.", "rev-vdW-DF2 relaxation of a slab in our DFT code, 4 runs (117 atoms): 93 to 184 s each on 16 vCPUs (AMD EPYC).", "rev-vdW-DF2 single point on a slab in our DFT code, with a search for lower electronic states, 3 runs (117 to 124 atoms): 50 to 683 s each on 16 vCPUs (AMD EPYC, Intel Xeon).", "a search for a fragment's poses with the learned potential PET-MAD (115 atoms): 805 s on 16 vCPUs (Intel Xeon).", "a search for a step's saddles with the learned potential PET-MAD, 2 runs (115 to 124 atoms): 2,106 to 2,395 s each on 16 vCPUs (AMD EPYC).", "a search for a fragment's poses among spectators with the learned potential PET-MAD (124 atoms): 1,768 s on 16 vCPUs (AMD EPYC).", "rev-vdW-DF2 search for a saddle and its ends in our DFT code, with the learned potential PET-MAD choosing the steps (124 atoms): 471 s on 16 vCPUs (Intel Xeon).", "r²SCAN+rVV10 single point on a slab in our DFT code, with a search for lower electronic states, 2 runs (117 to 124 atoms): 268 to 390 s each on 16 vCPUs (AMD EPYC, Intel Xeon).", "optB88-vdW single point on a slab in our DFT code, with a search for lower electronic states, 2 runs (117 to 124 atoms): 87 to 213 s each on 16 vCPUs (AMD EPYC, Intel Xeon).", "RPBE single point on a slab in our DFT code, with a search for lower electronic states, 2 runs (117 to 124 atoms): 73 to 99 s each on 16 vCPUs (AMD EPYC, Intel Xeon).", "rev-vdW-DF2 force constants of an adsorbate by finite differences in our DFT code, 2 runs (124 atoms): 691 to 1,400 s each on 16 vCPUs (Intel Xeon)."]}